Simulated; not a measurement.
{"material": "amorphous Si₀.₆Al₀.₄N₁.₂ on Ga₂AsSb", "family": "amorphous insulators on silicon, germanium and other cubic channels", "design": {"channel": "Ga2AsSb", "host": "Si", "guest": "Al", "share": 0.4, "nitrogen": 1}, "what": "one periodic stack of amorphous Si₀.₆Al₀.₄N₁.₂ and Ga₂AsSb(001), with two interfaces", "formula": "Al36Ga48As20N116Sb20Si54", "method": "A stack is periodic, with two abrupt interfaces on Ga₂AsSb(001), and has no native oxide, interlayer, hydrogen or fixed charge. Both of the channel's faces end in Ga. The insulator has just enough extra anions to take the electrons of the faces' cut bonds. The channel is an unstrained, ordered cell of eight atoms, and not a random alloy. The insulator was melted and quenched between the faces by the learned potential PET-MAD, with every mass set to 25 u, under restraints that keep the channel whole, its back bonds free of anions, the anions apart and the film unpolarised. Then r²SCAN relaxed it for up to about eight steps at one k-point, with the channel's inner planes held, and lined up the two sides by the potentials at their atoms. The insulator's edges are medians over 6 cells of the glass alone, which PET-MAD quenched and r²SCAN relaxed. They are from PBE0 with 1/ε∞ of exact exchange, in one snapshot of PET-MAD's zero-point and 300 K vibrations. The channel's edges are HSE06's at r²SCAN's lattice, with the valence edge raised as spin–orbit coupling raises r²SCAN's. The code is our DFT code, but for the channel's lattice and spin–orbit shift and the glass's ε∞, which are VASP's.", "check_against_measurements": {"summary": "This method failed its check, against internal photoemission from one group on 12 channels and photoemission from seven groups on silicon. Between channels, a change in the insulator's conduction edge over the channel's valence edge was 0.68 eV off (root mean square), where 0.5 was allowed and predicting no change gives 0.70. A change of insulator was 0.69 eV off for electrons, against 0.64, and 0.87 for holes, against 0.92. Without silica, both were about twice as far off as predicting no change. Against internal photoemission, the conduction edges of insulators other than silica lay 0.5 eV too low on silicon, on average, and 0.5 eV too high on germanium. Barriers for holes were 0.7 eV too high on average, and Al₂O₃'s and HfO₂'s on silicon 0.9 to 2.3 eV too high. Nine of the alloy channels weren't compared, SiGe among them. The channel's gap, which the barrier for electrons subtracts, is unchecked, as are the density, the permittivity and the bonds.", "properties": {}}, "caveats": ["The potential feels no long-range field, and it sets where the ions near the interface end up, and so the interface's dipole. Melting eight pairs again in r²SCAN moved their mean barriers by up to 0.7 eV, and the standard errors leave that out.", "A stack has a gap if r²SCAN gives it over 0.3 eV at its one k-point. The others are averaged in, and the mean is unsound if they are the majority.", "By our own rule, a cell is partly crystallised if its cations' strongest Bragg peak is over half a perfect crystal's. Glassy ones have 0.15 to 0.4 of it, and some lie between.", "The hybrid's gaps of these glasses can miss those of real films by about 2 eV either way. Silica's is 9.9 eV against a measured 8.9 (Afanas'ev and Stesmans, 2000)."], "this_stack": {"electron_barrier_ev": 2.094, "hole_barrier_ev": 1.827, "r2scan_gap_at_one_k_point_ev": 1.084}, "mean_of_all_stacks": {"electron_barrier_ev": 2.107, "hole_barrier_ev": 1.814, "percent_with_a_gap": 70.0}, "partly_crystallised": false, "strongest_bragg_peak_of_the_cations": 0.105, "mean_atom_of_the_channel_faces": {"bonds_to_insulator_anions": 1.75, "bonds_to_insulator_cations": 0.188, "bonds_along_the_face": 0.0, "share_with_under_four_bonds": 0.375}, "largest_force_left_ev_angstrom": 0.163, "quench_ps": 13.8, "structure_from_learned_potential": {"lattice_angstrom": [[11.814, 0.0, 0.0], [0.0, 11.814, 0.0], [0.0, 0.0, 34.376]], "sites_fractional": [["Ga", 0.0579, 0.0333, 0.4325], ["Ga", 0.2552, 0.2594, 0.4324], ["Ga", 0.9708, 0.4859, 0.4315], ["Ga", 0.1912, 0.715, 0.4255], ["Ga", 0.4892, 0.0136, 0.4184], ["Ga", 0.761, 0.2965, 0.4336], ["Ga", 0.5399, 0.4282, 0.444], ["Ga", 0.7212, 0.7717, 0.4271], ["As", 0.1164, 0.3751, 0.3903], ["Sb", 0.3593, 0.1381, 0.3784], ["As", 0.1185, 0.8772, 0.3858], ["Sb", 0.3785, 0.6093, 0.3988], ["As", 0.6315, 0.3739, 0.3826], ["Sb", 0.8779, 0.13, 0.3964], ["As", 0.6126, 0.8848, 0.3831], ["Sb", 0.8588, 0.6354, 0.3885], ["Ga", 0.0082, 0.2471, 0.3468], ["Ga", 0.2342, 0.9931, 0.3413], ["Ga", 0.0039, 0.7495, 0.3439], ["Ga", 0.2419, 0.5021, 0.3486], ["Ga", 0.5129, 0.2511, 0.3413], ["Ga", 0.7489, 0.0097, 0.3454], ["Ga", 0.4922, 0.7364, 0.3463], ["Ga", 0.7393, 0.5067, 0.3424], ["As", 0.125, 0.125, 0.3007], ["Sb", 0.375, 0.375, 0.3007], ["As", 0.125, 0.625, 0.3007], ["Sb", 0.375, 0.875, 0.3007], ["As", 0.625, 0.125, 0.3007], ["Sb", 0.875, 0.375, 0.3007], ["As", 0.625, 0.625, 0.3007], ["Sb", 0.875, 0.875, 0.3007], ["Ga", 0.0087, 0.0, 0.2577], ["Ga", 0.2413, 0.25, 0.2577], ["Ga", 0.0087, 0.5, 0.2577], ["Ga", 0.2413, 0.75, 0.2577], ["Ga", 0.5087, 0.0, 0.2577], ["Ga", 0.7413, 0.25, 0.2577], ["Ga", 0.5087, 0.5, 0.2577], ["Ga", 0.7413, 0.75, 0.2577], ["As", 0.125, 0.375, 0.2148], ["Sb", 0.375, 0.125, 0.2148], ["As", 0.125, 0.875, 0.2148], ["Sb", 0.375, 0.625, 0.2148], ["As", 0.625, 0.375, 0.2148], ["Sb", 0.875, 0.125, 0.2148], ["As", 0.625, 0.875, 0.2148], ["Sb", 0.875, 0.625, 0.2148], ["Ga", 0.0087, 0.25, 0.1718], ["Ga", 0.2413, 0.0, 0.1718], ["Ga", 0.0087, 0.75, 0.1718], ["Ga", 0.2413, 0.5, 0.1718], ["Ga", 0.5087, 0.25, 0.1718], ["Ga", 0.7413, 0.0, 0.1718], ["Ga", 0.5087, 0.75, 0.1718], ["Ga", 0.7413, 0.5, 0.1718], ["As", 0.125, 0.125, 0.1289], ["Sb", 0.375, 0.375, 0.1289], ["As", 0.125, 0.625, 0.1289], ["Sb", 0.375, 0.875, 0.1289], ["As", 0.625, 0.125, 0.1289], ["Sb", 0.875, 0.375, 0.1289], ["As", 0.625, 0.625, 0.1289], ["Sb", 0.875, 0.875, 0.1289], ["Ga", 0.0021, 0.01, 0.088], ["Ga", 0.259, 0.2423, 0.0793], ["Ga", 0.0216, 0.4911, 0.0874], ["Ga", 0.244, 0.7474, 0.0871], ["Ga", 0.5015, 0.0074, 0.0801], ["Ga", 0.7451, 0.2425, 0.0873], ["Ga", 0.5054, 0.5063, 0.087], ["Ga", 0.7318, 0.7599, 0.0856], ["As", 0.1368, 0.3827, 0.0378], ["Sb", 0.3823, 0.1241, 0.0268], ["As", 0.1324, 0.8907, 0.0502], ["Sb", 0.3893, 0.6444, 0.0404], ["As", 0.6249, 0.3709, 0.0489], ["Sb", 0.8756, 0.1273, 0.0404], ["As", 0.6251, 0.8829, 0.0377], ["Sb", 0.8913, 0.6339, 0.0522], ["Ga", 0.0334, 0.2358, 0.9986], ["Ga", 0.1961, 0.9843, 0.9887], ["Ga", 0.9862, 0.7994, 0.0159], ["Ga", 0.2435, 0.5314, 0.9995], ["Ga", 0.5453, 0.2715, 0.9889], ["Ga", 0.7161, 0.0369, 0.9919], ["Ga", 0.507, 0.7812, 0.9857], ["Ga", 0.7532, 0.5024, 0.02], ["N", 0.4632, 0.0028, 0.8167], ["N", 0.4099, 0.3635, 0.6188], ["Si", 0.8734, 0.9228, 0.9319], ["Al", 0.8064, 0.7331, 0.5136], ["N", 0.7805, 0.4308, 0.6215], ["Al", 0.6233, 0.0164, 0.8323], ["N", 0.5071, 0.4009, 0.9557], ["N", 0.1975, 0.2673, 0.6697], ["N", 0.8429, 0.3253, 0.7717], ["Si", 0.0576, 0.0279, 0.5672], ["N", 0.0915, 0.5574, 0.5276], ["N", 0.2482, 0.6059, 0.9526], ["Si", 0.2212, 0.845, 0.587], ["N", 0.0067, 0.3792, 0.7214], ["N", 0.3954, 0.326, 0.4619], ["Si", 0.9545, 0.1762, 0.623], ["Al", 0.5859, 0.6529, 0.8945], ["N", 0.3035, 0.756, 0.5611], ["N", 0.5488, 0.9467, 0.5331], ["N", 0.4423, 0.8418, 0.4786], ["N", 0.1126, 0.1107, 0.9755], ["Al", 0.8167, 0.9176, 0.6743], ["N", 0.3406, 0.4749, 0.6778], ["Al", 0.6131, 0.8298, 0.5716], ["Si", 0.0494, 0.719, 0.8562], ["N", 0.5217, 0.9962, 0.6541], ["N", 0.1154, 0.8972, 0.5567], ["Si", 0.0588, 0.5796, 0.6217], ["N", 0.7069, 0.1394, 0.5286], ["Si", 0.8013, 0.1625, 0.6928], ["Si", 0.7629, 0.4728, 0.4981], ["Si", 0.8268, 0.9077, 0.5852], ["N", 0.8681, 0.8832, 0.7705], ["Si", 0.7803, 0.5215, 0.9291], ["Al", 0.8188, 0.6956, 0.6079], ["N", 0.8158, 0.5013, 0.7012], ["N", 0.3831, 0.527, 0.5348], ["N", 0.1455, 0.813, 0.6297], ["N", 0.9498, 0.0839, 0.8268], ["N", 0.3539, 0.838, 0.6736], ["N", 0.9516, 0.6138, 0.8612], ["N", 0.0553, 0.1185, 0.736], ["Al", 0.8449, 0.1334, 0.5487], ["N", 0.6722, 0.1839, 0.9673], ["N", 0.2296, 0.8631, 0.955], ["Si", 0.626, 0.0543, 0.6273], ["Si", 0.7949, 0.3579, 0.5836], ["N", 0.8333, 0.5791, 0.5211], ["Si", 0.4122, 0.7611, 0.708], ["N", 0.4519, 0.2793, 0.7144], ["Al", 0.3105, 0.328, 0.7039], ["Al", 0.5976, 0.3397, 0.7084], ["Si", 0.8125, 0.6101, 0.8488], ["Si", 0.4445, 0.0942, 0.8896], ["Al", 0.6544, 0.5538, 0.7863], ["Al", 0.8166, 0.716, 0.7776], ["N", 0.8865, 0.3496, 0.8534], ["N", 0.5753, 0.0287, 0.8887], ["N", 0.2876, 0.1843, 0.5954], ["N", 0.4021, 0.6663, 0.825], ["Al", 0.3787, 0.3769, 0.5162], ["Si", 0.434, 0.8971, 0.6354], ["Si", 0.8187, 0.1058, 0.85], ["Si", 0.4351, 0.9789, 0.4982], ["N", 0.5268, 0.4807, 0.8021], ["N", 0.094, 0.4475, 0.8904], ["Al", 0.0088, 0.7958, 0.6526], ["N", 0.4976, 0.265, 0.5286], ["N", 0.0603, 0.9698, 0.4841], ["Al", 0.3508, 0.8924, 0.9219], ["N", 0.1557, 0.2701, 0.786], ["N", 0.4826, 0.2206, 0.9053], ["Si", 0.7473, 0.2118, 0.7744], ["Si", 0.0996, 0.3876, 0.7628], ["Si", 0.9629, 0.6087, 0.5419], ["Si", 0.1768, 0.0569, 0.4951], ["Si", 0.2127, 0.2208, 0.5569], ["Al", 0.9042, 0.9263, 0.8206], ["Al", 0.9455, 0.583, 0.7069], ["N", 0.9602, 0.2539, 0.9479], ["Al", 0.5155, 0.3739, 0.8982], ["N", 0.1046, 0.8895, 0.7537], ["Al", 0.5208, 0.5735, 0.5169], ["Si", 0.5676, 0.5249, 0.9627], ["N", 0.7333, 0.9584, 0.9436], ["N", 0.5635, 0.1405, 0.5933], ["N", 0.8679, 0.8453, 0.6289], ["N", 0.2986, 0.446, 0.8314], ["N", 0.7791, 0.1004, 0.7396], ["N", 0.9697, 0.897, 0.6959], ["Si", 0.143, 0.8961, 0.8024], ["Si", 0.9335, 0.7252, 0.9333], ["Al", 0.3195, 0.9883, 0.8338], ["Si", 0.7551, 0.3257, 0.8734], ["N", 0.4763, 0.5928, 0.6208], ["Si", 0.6203, 0.0577, 0.5561], ["N", 0.1841, 0.0112, 0.6791], ["Al", 0.3743, 0.6076, 0.9201], ["Si", 0.2959, 0.5389, 0.719], ["Al", 0.8077, 0.2497, 0.9427], ["N", 0.0812, 0.6009, 0.4443], ["N", 0.7961, 0.527, 0.8079], ["Si", 0.756, 0.8245, 0.8678], ["Si", 0.4663, 0.4694, 0.646], ["N", 0.5395, 0.7172, 0.6904], ["N", 0.7406, 0.3678, 0.5371], ["N", 0.3321, 0.0113, 0.8875], ["Si", 0.2029, 0.7354, 0.934], ["N", 0.6769, 0.6775, 0.7577], ["Al", 0.0597, 0.2392, 0.7003], ["N", 0.7256, 0.5858, 0.8885], ["N", 0.7587, 0.3825, 0.9208], ["N", 0.933, 0.1846, 0.6703], ["N", 0.7712, 0.787, 0.5635], ["N", 0.697, 0.7895, 0.48], ["N", 0.9289, 0.827, 0.9685], ["N", 0.5479, 0.7125, 0.5382], ["N", 0.9547, 0.6242, 0.5908], ["Al", 0.1484, 0.4931, 0.8396], ["N", 0.0202, 0.6369, 0.6645], ["N", 0.9122, 0.0033, 0.5616], ["N", 0.2392, 0.3433, 0.536], ["N", 0.0354, 0.4593, 0.7999], ["N", 0.5901, 0.4557, 0.6731], ["Si", 0.0169, 0.5575, 0.9022], ["N", 0.1673, 0.6497, 0.8422], ["Si", 0.0916, 0.6475, 0.4892], ["N", 0.1694, 0.0326, 0.8193], ["Si", 0.0398, 0.1321, 0.9324], ["N", 0.7753, 0.184, 0.8919], ["Al", 0.3728, 0.745, 0.7813], ["N", 0.4322, 0.255, 0.7984], ["Si", 0.5544, 0.3372, 0.8094], ["N", 0.6952, 0.9748, 0.5908], ["N", 0.7782, 0.9621, 0.8533], ["N", 0.0963, 0.1848, 0.8904], ["Si", 0.0733, 0.8504, 0.5099], ["N", 0.9147, 0.5779, 0.9384], ["N", 0.6251, 0.8028, 0.8883], ["Al", 0.4254, 0.6723, 0.5771], ["N", 0.2747, 0.8383, 0.8141], ["Si", 0.2875, 0.724, 0.8474], ["N", 0.4887, 0.8972, 0.9485], ["N", 0.2968, 0.982, 0.5095], ["Si", 0.6148, 0.7699, 0.729], ["Si", 0.5666, 0.8096, 0.5006], ["Al", 0.0626, 0.0572, 0.864], ["Al", 0.5968, 0.0154, 0.6993], ["Si", 0.9758, 0.827, 0.7414], ["N", 0.3095, 0.9426, 0.6127], ["N", 0.7861, 0.7402, 0.8299], ["Si", 0.8968, 0.4146, 0.8084], ["Si", 0.2351, 0.8988, 0.6551], ["Si", 0.8533, 0.3751, 0.7229], ["N", 0.3299, 0.6677, 0.7346], ["N", 0.6211, 0.5087, 0.4847], ["Al", 0.3086, 0.8152, 0.5106], ["N", 0.313, 0.7462, 0.8972], ["N", 0.9724, 0.7409, 0.5114], ["N", 0.8772, 0.2367, 0.5865], ["Si", 0.6058, 0.9138, 0.9196], ["N", 0.18, 0.7634, 0.4866], ["N", 0.1202, 0.1282, 0.5364], ["N", 0.067, 0.0996, 0.6111], ["N", 0.7186, 0.1476, 0.8175], ["N", 0.2338, 0.4311, 0.7427], ["N", 0.6199, 0.3425, 0.8552], ["Si", 0.4886, 0.2054, 0.7546], ["N", 0.7282, 0.0657, 0.6644], ["Al", 0.258, 0.3904, 0.6343], ["N", 0.0715, 0.7062, 0.9117], ["Al", 0.4385, 0.2373, 0.5906], ["N", 0.7491, 0.291, 0.7002], ["Al", 0.6322, 0.1532, 0.9142], ["N", 0.9723, 0.0138, 0.914], ["N", 0.1764, 0.135, 0.4536], ["N", 0.4765, 0.8289, 0.7496], ["N", 0.5103, 0.6476, 0.9472], ["N", 0.7095, 0.6442, 0.6411], ["Al", 0.0148, 0.3154, 0.8894], ["N", 0.6988, 0.8886, 0.7128], ["N", 0.0359, 0.8462, 0.8336], ["N", 0.9413, 0.6897, 0.7449], ["N", 0.619, 0.2837, 0.7655], ["N", 0.51, 0.068, 0.7399], ["N", 0.649, 0.9354, 0.7864], ["Si", 0.7252, 0.5038, 0.6596], ["Si", 0.087, 0.9946, 0.7157], ["N", 0.6288, 0.2745, 0.4686], ["Al", 0.0784, 0.1373, 0.789], ["N", 0.8601, 0.8056, 0.9018], ["Si", 0.4193, 0.5256, 0.8334], ["Si", 0.5129, 0.961, 0.7732], ["Al", 0.207, 0.1292, 0.6394], ["N", 0.4844, 0.0819, 0.4685], ["N", 0.1661, 0.4957, 0.6069], ["N", 0.4661, 0.5283, 0.8835], ["N", 0.8438, 0.4138, 0.4604], ["N", 0.7043, 0.5508, 0.9718], ["Si", 0.5688, 0.6851, 0.6423], ["N", 0.5217, 0.7993, 0.6128], ["Si", 0.7541, 0.9606, 0.7553], ["Al", 0.2163, 0.4928, 0.5527], ["Si", 0.492, 0.2227, 0.4769], ["Si", 0.647, 0.2697, 0.5191], ["Al", 0.2935, 0.3233, 0.8006]]}, "structure_after_r2scan": {"lattice_angstrom": [[11.814, 0.0, 0.0], [0.0, 11.814, 0.0], [0.0, 0.0, 34.376]], "sites_fractional": [["Ga", 0.0564, 0.0207, 0.4324], ["Ga", 0.2549, 0.2459, 0.4325], ["Ga", 0.9688, 0.4757, 0.4317], ["Ga", 0.191, 0.705, 0.4253], ["Ga", 0.49, 0.0054, 0.4162], ["Ga", 0.7614, 0.2842, 0.4333], ["Ga", 0.5402, 0.4123, 0.445], ["Ga", 0.7216, 0.7644, 0.427], ["As", 0.1162, 0.3666, 0.3911], ["Sb", 0.3615, 0.1341, 0.3775], ["As", 0.1208, 0.8699, 0.3856], ["Sb", 0.3777, 0.6035, 0.3993], ["As", 0.6327, 0.3689, 0.3827], ["Sb", 0.8795, 0.1224, 0.3967], ["As", 0.6134, 0.8766, 0.3823], ["Sb", 0.861, 0.6296, 0.389], ["Ga", 0.0069, 0.2437, 0.3466], ["Ga", 0.233, 0.9907, 0.3412], ["Ga", 0.0024, 0.7471, 0.3437], ["Ga", 0.2401, 0.4978, 0.3489], ["Ga", 0.5129, 0.2506, 0.3409], ["Ga", 0.7479, 0.0073, 0.3455], ["Ga", 0.4888, 0.7312, 0.346], ["Ga", 0.7381, 0.5055, 0.3427], ["As", 0.125, 0.125, 0.3007], ["Sb", 0.375, 0.375, 0.3007], ["As", 0.125, 0.625, 0.3007], ["Sb", 0.375, 0.875, 0.3007], ["As", 0.625, 0.125, 0.3007], ["Sb", 0.875, 0.375, 0.3007], ["As", 0.625, 0.625, 0.3007], ["Sb", 0.875, 0.875, 0.3007], ["Ga", 0.0087, 0.0, 0.2577], ["Ga", 0.2413, 0.25, 0.2577], ["Ga", 0.0087, 0.5, 0.2577], ["Ga", 0.2413, 0.75, 0.2577], ["Ga", 0.5087, 0.0, 0.2577], ["Ga", 0.7413, 0.25, 0.2577], ["Ga", 0.5087, 0.5, 0.2577], ["Ga", 0.7413, 0.75, 0.2577], ["As", 0.125, 0.375, 0.2148], ["Sb", 0.375, 0.125, 0.2148], ["As", 0.125, 0.875, 0.2148], ["Sb", 0.375, 0.625, 0.2148], ["As", 0.625, 0.375, 0.2148], ["Sb", 0.875, 0.125, 0.2148], ["As", 0.625, 0.875, 0.2148], ["Sb", 0.875, 0.625, 0.2148], ["Ga", 0.0087, 0.25, 0.1718], ["Ga", 0.2413, 0.0, 0.1718], ["Ga", 0.0087, 0.75, 0.1718], ["Ga", 0.2413, 0.5, 0.1718], ["Ga", 0.5087, 0.25, 0.1718], ["Ga", 0.7413, 0.0, 0.1718], ["Ga", 0.5087, 0.75, 0.1718], ["Ga", 0.7413, 0.5, 0.1718], ["As", 0.125, 0.125, 0.1289], ["Sb", 0.375, 0.375, 0.1289], ["As", 0.125, 0.625, 0.1289], ["Sb", 0.375, 0.875, 0.1289], ["As", 0.625, 0.125, 0.1289], ["Sb", 0.875, 0.375, 0.1289], ["As", 0.625, 0.625, 0.1289], ["Sb", 0.875, 0.875, 0.1289], ["Ga", 0.0042, 0.0076, 0.088], ["Ga", 0.2598, 0.2396, 0.0791], ["Ga", 0.0238, 0.4884, 0.0872], ["Ga", 0.246, 0.7448, 0.0872], ["Ga", 0.5032, 0.0043, 0.08], ["Ga", 0.7489, 0.2382, 0.0872], ["Ga", 0.5083, 0.5033, 0.0868], ["Ga", 0.735, 0.7559, 0.0857], ["As", 0.1354, 0.3739, 0.0373], ["Sb", 0.3822, 0.1176, 0.0262], ["As", 0.1351, 0.8877, 0.0503], ["Sb", 0.3904, 0.6393, 0.0397], ["As", 0.6234, 0.3625, 0.049], ["Sb", 0.8759, 0.1192, 0.039], ["As", 0.6254, 0.8753, 0.0375], ["Sb", 0.8918, 0.6277, 0.0508], ["Ga", 0.0359, 0.2248, 0.9974], ["Ga", 0.1977, 0.9713, 0.9877], ["Ga", 0.9855, 0.7972, 0.0168], ["Ga", 0.2464, 0.5199, 0.9998], ["Ga", 0.5478, 0.2593, 0.9887], ["Ga", 0.7164, 0.0231, 0.9916], ["Ga", 0.507, 0.7678, 0.9855], ["Ga", 0.7548, 0.491, 0.0205], ["N", 0.4652, 0.9837, 0.8171], ["N", 0.4104, 0.3471, 0.6184], ["Si", 0.8769, 0.9087, 0.9313], ["Al", 0.8069, 0.7165, 0.5135], ["N", 0.7785, 0.415, 0.621], ["Al", 0.6259, 0.9983, 0.8326], ["N", 0.5097, 0.3874, 0.9553], ["N", 0.1969, 0.2526, 0.6698], ["N", 0.8426, 0.3086, 0.7718], ["Si", 0.0589, 0.0114, 0.5673], ["N", 0.0926, 0.5402, 0.5269], ["N", 0.2504, 0.5919, 0.9523], ["Si", 0.2215, 0.8274, 0.5872], ["N", 0.0051, 0.3644, 0.7215], ["N", 0.396, 0.3093, 0.4614], ["Si", 0.955, 0.1606, 0.6233], ["Al", 0.5883, 0.6372, 0.8948], ["N", 0.3041, 0.7391, 0.5611], ["N", 0.5496, 0.9305, 0.5325], ["N", 0.4422, 0.8233, 0.4789], ["N", 0.1145, 0.098, 0.9747], ["Al", 0.8181, 0.9005, 0.6746], ["N", 0.3414, 0.4599, 0.6771], ["Al", 0.616, 0.8147, 0.5715], ["Si", 0.0509, 0.7019, 0.8559], ["N", 0.5247, 0.979, 0.6541], ["N", 0.117, 0.8808, 0.5565], ["Si", 0.059, 0.5605, 0.6214], ["N", 0.7081, 0.1214, 0.5281], ["Si", 0.8014, 0.1461, 0.693], ["Si", 0.7617, 0.4579, 0.4984], ["Si", 0.8283, 0.8904, 0.5855], ["N", 0.8691, 0.8649, 0.7706], ["Si", 0.7823, 0.5063, 0.9296], ["Al", 0.8204, 0.6786, 0.6078], ["N", 0.8166, 0.4843, 0.7007], ["N", 0.3781, 0.5071, 0.5324], ["N", 0.1454, 0.7967, 0.6297], ["N", 0.951, 0.0672, 0.8263], ["N", 0.3552, 0.8234, 0.6737], ["N", 0.9527, 0.5975, 0.8612], ["N", 0.0551, 0.1014, 0.7355], ["Al", 0.8452, 0.1157, 0.5491], ["N", 0.6728, 0.1691, 0.9668], ["N", 0.2314, 0.8482, 0.9547], ["Si", 0.6277, 0.0382, 0.6272], ["Si", 0.7931, 0.3399, 0.5837], ["N", 0.8343, 0.563, 0.5209], ["Si", 0.4138, 0.7462, 0.7078], ["N", 0.4487, 0.2655, 0.716], ["Al", 0.3068, 0.3147, 0.7053], ["Al", 0.596, 0.324, 0.7093], ["Si", 0.8136, 0.5928, 0.8489], ["Si", 0.4459, 0.0786, 0.8901], ["Al", 0.6547, 0.5358, 0.7868], ["Al", 0.8184, 0.6958, 0.7779], ["N", 0.8877, 0.3335, 0.8537], ["N", 0.5773, 0.0136, 0.8887], ["N", 0.2887, 0.1642, 0.5958], ["N", 0.4017, 0.6475, 0.8237], ["Al", 0.3774, 0.3574, 0.5154], ["Si", 0.4351, 0.8818, 0.6357], ["Si", 0.8202, 0.0895, 0.8502], ["Si", 0.4361, 0.9619, 0.4973], ["N", 0.5272, 0.4614, 0.802], ["N", 0.0959, 0.4322, 0.8907], ["Al", 0.0099, 0.7768, 0.6532], ["N", 0.4982, 0.2462, 0.5281], ["N", 0.061, 0.9534, 0.4835], ["Al", 0.3527, 0.8768, 0.9215], ["N", 0.1622, 0.2527, 0.7835], ["N", 0.4832, 0.2055, 0.9052], ["Si", 0.7475, 0.1947, 0.7745], ["Si", 0.1015, 0.3727, 0.7626], ["Si", 0.9645, 0.5925, 0.5415], ["Si", 0.177, 0.0412, 0.4947], ["Si", 0.2122, 0.2019, 0.5578], ["Al", 0.9062, 0.9097, 0.8208], ["Al", 0.9495, 0.5617, 0.7073], ["N", 0.9635, 0.2398, 0.9461], ["Al", 0.5152, 0.3597, 0.8988], ["N", 0.1056, 0.8726, 0.7535], ["Al", 0.517, 0.5556, 0.5183], ["Si", 0.5681, 0.5114, 0.9636], ["N", 0.7365, 0.9414, 0.944], ["N", 0.5632, 0.1225, 0.593], ["N", 0.8691, 0.8278, 0.6291], ["N", 0.299, 0.4273, 0.8311], ["N", 0.7794, 0.083, 0.7396], ["N", 0.9705, 0.8792, 0.6962], ["Si", 0.1445, 0.879, 0.8021], ["Si", 0.9364, 0.7108, 0.9334], ["Al", 0.3213, 0.9702, 0.8337], ["Si", 0.7574, 0.3102, 0.8743], ["N", 0.4775, 0.5768, 0.6206], ["Si", 0.6206, 0.0408, 0.5557], ["N", 0.1835, 0.9947, 0.6788], ["Al", 0.3762, 0.5922, 0.9199], ["Si", 0.2927, 0.5267, 0.7173], ["Al", 0.81, 0.2333, 0.9428], ["N", 0.0835, 0.5885, 0.4436], ["N", 0.7979, 0.5107, 0.8076], ["Si", 0.758, 0.8074, 0.8678], ["Si", 0.4664, 0.4529, 0.6458], ["N", 0.5407, 0.7019, 0.6903], ["N", 0.7394, 0.3515, 0.537], ["N", 0.334, 0.9954, 0.8871], ["Si", 0.2046, 0.7204, 0.9335], ["N", 0.6785, 0.6589, 0.7575], ["Al", 0.0594, 0.2239, 0.7006], ["N", 0.7278, 0.5696, 0.8888], ["N", 0.7628, 0.367, 0.9215], ["N", 0.9328, 0.1691, 0.6703], ["N", 0.7721, 0.7706, 0.5634], ["N", 0.6965, 0.7732, 0.48], ["N", 0.9356, 0.8152, 0.9677], ["N", 0.548, 0.6957, 0.5388], ["N", 0.9562, 0.6079, 0.5904], ["Al", 0.1495, 0.4759, 0.8399], ["N", 0.0217, 0.6176, 0.6644], ["N", 0.9137, 0.9859, 0.562], ["N", 0.239, 0.3227, 0.536], ["N", 0.037, 0.4392, 0.8005], ["N", 0.5897, 0.4388, 0.6732], ["Si", 0.0181, 0.5419, 0.9024], ["N", 0.1684, 0.6329, 0.8418], ["Si", 0.0936, 0.6319, 0.489], ["N", 0.171, 0.0158, 0.8189], ["Si", 0.0435, 0.1178, 0.9314], ["N", 0.7769, 0.1679, 0.892], ["Al", 0.3728, 0.7279, 0.7805], ["N", 0.4349, 0.2339, 0.8003], ["Si", 0.5565, 0.3185, 0.8103], ["N", 0.6963, 0.9584, 0.5906], ["N", 0.7796, 0.9453, 0.853], ["N", 0.1003, 0.1711, 0.8894], ["Si", 0.0739, 0.8349, 0.5099], ["N", 0.9168, 0.5636, 0.9388], ["N", 0.6273, 0.7873, 0.8885], ["Al", 0.4303, 0.668, 0.5796], ["N", 0.2763, 0.8213, 0.8135], ["Si", 0.2889, 0.7064, 0.8468], ["N", 0.4904, 0.883, 0.9482], ["N", 0.298, 0.9669, 0.5086], ["Si", 0.6164, 0.7527, 0.7294], ["Si", 0.566, 0.7915, 0.501], ["Al", 0.0647, 0.0443, 0.8631], ["Al", 0.5983, 0.9992, 0.6996], ["Si", 0.9768, 0.8085, 0.7417], ["N", 0.3106, 0.9239, 0.6126], ["N", 0.7861, 0.7227, 0.8299], ["Si", 0.8978, 0.3972, 0.8088], ["Si", 0.2357, 0.8825, 0.6549], ["Si", 0.8519, 0.3583, 0.723], ["N", 0.3292, 0.6542, 0.7336], ["N", 0.6191, 0.4939, 0.4856], ["Al", 0.3089, 0.7995, 0.511], ["N", 0.3142, 0.7311, 0.8965], ["N", 0.9736, 0.7246, 0.5113], ["N", 0.8779, 0.2203, 0.5864], ["Si", 0.6088, 0.8989, 0.9197], ["N", 0.1806, 0.7487, 0.4866], ["N", 0.1209, 0.1103, 0.5363], ["N", 0.068, 0.0853, 0.6109], ["N", 0.7201, 0.1309, 0.8176], ["N", 0.2258, 0.4231, 0.7399], ["N", 0.6222, 0.3268, 0.856], ["Si", 0.4878, 0.1884, 0.7553], ["N", 0.7298, 0.0485, 0.6642], ["Al", 0.2588, 0.3732, 0.6346], ["N", 0.0732, 0.6907, 0.911], ["Al", 0.4383, 0.2202, 0.5906], ["N", 0.748, 0.2741, 0.7003], ["Al", 0.6328, 0.14, 0.9137], ["N", 0.9749, 0.0004, 0.9128], ["N", 0.1754, 0.1208, 0.4533], ["N", 0.4785, 0.8121, 0.7496], ["N", 0.5121, 0.6332, 0.9468], ["N", 0.7102, 0.6275, 0.6408], ["Al", 0.0158, 0.3005, 0.89], ["N", 0.6998, 0.8715, 0.7127], ["N", 0.0372, 0.828, 0.8327], ["N", 0.9436, 0.6707, 0.745], ["N", 0.6187, 0.2662, 0.7655], ["N", 0.5097, 0.0514, 0.7398], ["N", 0.6505, 0.9191, 0.7862], ["Si", 0.7249, 0.487, 0.6598], ["Si", 0.087, 0.9772, 0.7156], ["N", 0.6293, 0.2573, 0.4681], ["Al", 0.0811, 0.1207, 0.7881], ["N", 0.863, 0.7909, 0.9017], ["Si", 0.4199, 0.5076, 0.8332], ["Si", 0.5144, 0.9447, 0.7735], ["Al", 0.2063, 0.1141, 0.6402], ["N", 0.4839, 0.0652, 0.4673], ["N", 0.1649, 0.4752, 0.6063], ["N", 0.4665, 0.5131, 0.8831], ["N", 0.8415, 0.4014, 0.4602], ["N", 0.7054, 0.5366, 0.972], ["Si", 0.5704, 0.6678, 0.6427], ["N", 0.5213, 0.7831, 0.6123], ["Si", 0.7557, 0.9427, 0.7553], ["Al", 0.2186, 0.4748, 0.5521], ["Si", 0.4924, 0.2057, 0.4767], ["Si", 0.648, 0.2515, 0.5186], ["Al", 0.2955, 0.2976, 0.8045]]}, "definitions": "The barrier for holes is the channel's valence edge less the insulator's, and that for electrons is the insulator's conduction edge less the channel's. By our own rule, the glass's valence edge passes over one filled level for every 20 anions, which in oxides usually puts it 0.2 to 0.7 eV under the highest, and with nitrogen can put it further. Its conduction edge passes over up to as many empty levels that are spread over fewer than ten atoms.", "run_times": ["r²SCAN and HSE06 on the channel's crystal in our DFT code (8 atoms): 91 s on 16 vCPUs (AMD EPYC).", "melt, quench and vibrations of the glass with PET-MAD, 6 runs (132 atoms): 2,128 to 2,859 s each on 4 vCPUs (AMD EPYC).", "r²SCAN relaxation of the glass in our DFT code, 6 runs (132 atoms): 145 to 733 s each on 16 vCPUs (AMD EPYC, Intel Xeon).", "levels of the glass in our DFT code, once with HSE06 and twice with dielectric-dependent PBE0, 6 runs (132 atoms): 149 to 618 s each on 16 vCPUs (AMD EPYC, Intel Xeon).", "melt and quench of the insulator on the channel with PET-MAD, 10 runs (294 atoms): 868 to 2,334 s each on 16 vCPUs (AMD EPYC, Intel Xeon).", "r²SCAN relaxation of the stack in our DFT code, 10 runs (294 atoms): 242 to 517 s each on 16 vCPUs (Intel Xeon)."]}